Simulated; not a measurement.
{"formula": "Ta2Fe", "space_group": "I4/mmm", "property": "orbital make-up of the electronic states", "method": {"name": "r²SCAN, with Löwdin's projections of the states", "program": "our DFT code", "known_error": "In our tests on 61 crystals, our DFT code and VASP agreed within 0.05 eV on a centre and 1 point on a share nine times in ten, but another choice of orbitals often changes a share by 10 to 60% of itself, and typically moves a centre by 0.1 eV, or by 0.3 for an early metal's d and 0.7 for a metal's p."}, "notes": ["Our DFT code projects the states on free atoms' orbitals, made orthogonal by Löwdin's method, and our own script averages over energy, so counts and shares are approximate.", "A shell's centre is the mean energy of the middle 80% of its filled states, over all its element's atoms, and its marks are the means around their 10% and 90% points. Its count includes its share of the bonds, so a formally empty shell has one too.", "Energies are from the Fermi level, and states are counted down to −12 eV, or −17 for Ta 5d. A shell may have gaps between its marks, so its centre is a mean and needn't be a level. Weight in a distant band can pull a mark far out, and the centre too.", "Densities of states are of both spins, and are converged to about 5%, except beside narrow peaks and in dips. Those at the Fermi level are averaged over about 0.1 eV, so beside a steep edge they take in its tail.", "The rest of the states lies in shells that aren't named, such as most elements' outer s, or in no orbital, as between the atoms. Most metals' empty p shells aren't projected on, so their neighbours' counts and shares take in part of that weight.", "These states are calculated without spin–orbit coupling, which would split Ta 5d.", "The remaining notes are on the crystal's structure and ground state.", "r²SCAN puts the magnetic metals Cr, Fe and Co too low in energy beside many of their compounds, so one that has been made can seem unstable, most of all where that element is among its competing phases.", "r²SCAN can give a metal moments that are too large, or that the real one lacks, and can choose the wrong order."], "values": {"filled_shells": {"Ta 5d": {"electrons_per_atom": 4.0, "centre_eV": -2.53, "lower_mark_eV": -4.6, "upper_mark_eV": -0.8}, "Fe 3d": {"electrons_per_atom": 6.8, "centre_eV": -2.27, "lower_mark_eV": -4.0, "upper_mark_eV": -0.9}}, "states_at_the_fermi_level_per_eV_per_atom": 0.39, "mean_states_per_eV_per_atom_in_ranges_from_the_fermi_level": {"−1.5 to 0 eV": 0.96, "−0.3 to 0 eV": 0.47, "0 to 0.3 eV": 0.51, "0 to 1.5 eV": 0.83}, "shares_at_the_fermi_level_percent": {"Ta 5d": 58, "Fe 3d": 20, "the rest": 23}, "states_at_the_fermi_level_per_eV_per_atom_of_its_element": {"Ta 5d": 0.34, "Fe 3d": 0.23}}, "structure": {"cell": {"a": 3.098, "c": 9.851}, "sites": [["Ta", "4e", 0, 0, 0.3446], ["Fe", "2a", 0, 0, 0]], "relaxed_in": "r²SCAN", "starting_structure": "a calculated one from the Alexandria database"}, "ground_state": {"method": "r²SCAN", "program": "our DFT code", "energy_above_hull_meV_per_atom": 24, "magnetic_order": "ferromagnetic"}, "notes_on_the_results": {"notes": ["Within 1.5 eV of the Fermi level the density of states, per eV and atom and averaged over about 0.1 eV, is highest (1.51) at the lower end of that range. Within 1.5 eV of the Fermi level it is lowest (0.39) at the Fermi level."]}, "run_times": {"this_property": ["Our DFT code, r²SCAN single point with density of states (3 atoms, 12×12×12 k-mesh, 22×22×22 k-mesh for the density of states, spin-polarised): 17 s on 16 vCPUs (AMD EPYC)."]}}